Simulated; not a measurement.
{"formula": "K4SnO4", "space_group": "P-1", "property": "orbital make-up of the electronic states", "method": {"name": "r²SCAN, with Löwdin's projections of the states", "program": "our DFT code", "known_error": "In our tests on 61 crystals, our DFT code and VASP agreed within 0.05 eV on a centre and 1 point on a share nine times in ten, but another choice of orbitals often changes a share by 10 to 60% of itself, and typically moves a centre by 0.1 eV, or by 0.3 for an early metal's d and 0.7 for a metal's p."}, "notes": ["Our DFT code projects the states on free atoms' orbitals, made orthogonal by Löwdin's method, and our own script averages over energy, so counts and shares are approximate.", "A shell's centre is the mean energy of the middle 80% of its filled states, over all its element's atoms, and its marks are the means around their 10% and 90% points. Its count includes its share of the bonds, so a formally empty shell has one too.", "What a shell has below the lowest energy that is counted, as in the 2s bands of N, O and F, is left out, so its count can be short.", "Energies are from the valence-band top, and states are counted down to −12 eV, or −17 for K 3p and Sn 5s. A shell may have gaps between its marks, so its centre is a mean and needn't be a level. Weight in a distant band can pull a mark far out, and the centre too.", "The shares of the highest filled and the lowest empty state are means over any states that are degenerate with them. Those within 0.3 eV can differ, since a flatter band nearby can outweigh that state.", "These states are calculated without spin–orbit coupling, which would split Sn 5p.", "The remaining notes are on the crystal's structure and ground state.", "The gap in r²SCAN is typically 20 to 30% too narrow, by our tests."], "caution": "Some of these results are doubtful; see the notes after them.", "values": {"filled_shells": {"K 3p": {"electrons_per_atom": 6.0, "centre_eV": -12.08, "lower_mark_eV": -12.4, "upper_mark_eV": -11.8}, "Sn 5s": {"electrons_per_atom": 0.9, "centre_eV": -7.12, "lower_mark_eV": -17.0, "upper_mark_eV": -4.6}, "Sn 5p": {"electrons_per_atom": 1.0, "centre_eV": -1.99, "lower_mark_eV": -2.1, "upper_mark_eV": -1.9}, "O 2p": {"electrons_per_atom": 5.2, "centre_eV": -0.74, "lower_mark_eV": -2.6, "upper_mark_eV": -0.1}}, "shares_within_0.3_eV_of_the_valence_band_top_percent": {"O 2p": 96, "the rest": 4}, "shares_within_0.3_eV_of_the_conduction_band_bottom_percent": {"O 2p": 13, "Sn 5s": 5, "Sn 5p": 1, "the rest": 81}, "shares_of_the_highest_filled_state_percent": {"O 2p": 97, "the rest": 3}, "shares_of_the_lowest_empty_state_percent": {"O 2p": 10, "Sn 5s": 5, "Sn 5p": 1, "the rest": 85}}, "structure": {"cell": {"a": 6.502, "b": 6.516, "c": 9.736, "alpha": 71.77, "beta": 79.76, "gamma": 67.15}, "sites": [["K", "2i", 0.2224, 0.4604, 0.1157], ["K", "2i", 0.2417, 0.2622, 0.5258], ["K", "2i", 0.2573, 0.9129, 0.3314], ["K", "2i", 0.2746, 0.0112, 0.9409], ["Sn", "2i", 0.2785, 0.6549, 0.7467], ["O", "2i", 0.0327, 0.7964, 0.8787], ["O", "2i", 0.1324, 0.66, 0.585], ["O", "2i", 0.4641, 0.3419, 0.8544], ["O", "2i", 0.4679, 0.8468, 0.6921]], "relaxed_in": "r²SCAN", "starting_structure": "a measured one from the Crystallography Open Database"}, "ground_state": {"method": "r²SCAN", "program": "our DFT code", "energy_above_hull_meV_per_atom": 0, "magnetic_order": "none"}, "notes_on_the_results": {"notes": ["The highest energy at which K 3p holds most of the states is −11.73 eV, and the next band begins 7.00 eV above that.", "The rest of the states lies in shells that aren't named, such as most elements' outer s, or in no orbital, as between the atoms. At the conduction-band bottom it is so large that the named shells are a poor description. Most metals' empty p shells aren't projected on, so their neighbours' counts and shares take in part of that weight."]}, "run_times": {"this_property": ["Our DFT code, r²SCAN single point with density of states (18 atoms, 75 k-points, 600-point k-mesh for the density of states): 55 s on 16 vCPUs (AMD EPYC)."]}}